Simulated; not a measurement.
{"formula": "Na2CaMnAl2(PO4)2(OH)2F4", "space_group": "P-1", "property": "relaxed structure and formation energy", "method": {"name": "r²SCAN+U (U = 1.7 eV on Mn)", "program": "dft", "known_error": "On oxides and halides with a U in our tests, it missed measured formation enthalpies by 0.03 eV per atom and volumes by 1% on average. Its competing phases and elements may have used any of our builds. Put on one zero, their energies agreed within 0.13 meV per atom in nine of ten, but about one magnetic run in fifty ended in another state."}, "notes": ["A learned potential took the relaxation's first steps, and DFT finished it. No distortion of lower symmetry was looked for, except any that an order of spins or orbitals brings, so the crystal may be unstable against one.", "The hull is built from a list of measured and predicted phases of these elements, in the same method. Most of those were relaxed by a learned potential and then loosely by DFT, which in a few left the potential's cell as it was.", "The energies of the metals with a U, and of O₂, F₂ and Cl₂, each have a shift that is fitted to measured formation enthalpies.", "In our tests on fluorides of Cr and Co, the method favoured the metal's higher valence by about 0.2 eV per metal atom, which bears on the energy above the hull.", "A label such as Al1 counts that element's sites, in the structure's order.", "Our list of phases has no other structure of this formula, so none was compared.", "The relaxed crystal is itself among the listed phases, one from the Materials Project.", "Its gap is called direct or indirect in the zone of the magnetic cell, which is twice as large as the crystal's primitive cell and folds its bands.", "In our tests on oxides of divalent Mn or Ni, the gap in r²SCAN with a U was mostly too narrow, by up to 1.8 eV.", "r²SCAN+U can choose the wrong magnetic order, or give one to a crystal that really has none."], "values": {"formation_energy_eV_per_atom": -2.871, "energy_above_hull_meV_per_atom": 0, "band_gap_eV": 5.01, "gap_is_direct": false, "least_direct_gap_eV": 5.06, "density_g_per_cm3": 3.28, "volume_Å3_per_atom": 10.42, "magnetic_order": "antiferromagnetic", "kind_of_order_is_decided_in_this_method": true, "net_moment_μB_per_formula_unit": 0.0, "dimensions_of_bonding": 3, "is_polar": false, "nearest_neighbours_Å": {"H–O": 0.98, "P–O": 1.53, "Al–F": 1.85, "Mn–O": 2.16, "Ca–F": 2.28, "Na–F": 2.3}, "neighbours": {"Na": "4 F at 2.30 to 2.48 Å and 5 O (1 at 2.37 and 4 at 2.68 to 2.95 Å) [1 more O at 3.09 Å]", "Ca": "2 F at 2.28 Å and 4 O (2 at 2.38 and 2 at 2.39 Å) [CaF₂O₄ octahedron, angles 75 to 105°; 2 more O at 3.05 Å]", "Mn": "4 O (2 at 2.16 and 2 at 2.26 Å) and 2 F at 2.16 Å [MnO₄F₂ octahedron, angles 82 to 98°]", "Al1 and Al2": "2 F at 1.85 Å and 4 O at 1.85 to 1.89 Å [AlF₂O₄ octahedron]", "H": "1 O at 0.98 Å, facing 1 O at 1.81 Å (O–H···O 166°)", "P": "4 O (1 at 1.53, 2 at 1.54 and 1 at 1.55 Å)", "O1": "1 P at 1.55 Å, 1 Mn at 2.16 Å, 1 Ca at 2.38 Å and 1 Na at 2.85 Å", "O2": "1 P at 1.54 Å, 1 Mn at 2.26 Å and 1 Ca at 2.39 Å", "O3 and O4": "1 P at 1.53 to 1.54 Å, 1 Al at 1.85 to 1.89 Å (P–O–Al 134 to 135°) and 1 Na at 2.68 to 2.95 Å", "O5": "1 H at 0.98 Å, 2 Al at 1.88 and 1.89 Å (Al–O–Al 142°) and 1 Na at 2.37 Å", "F1": "1 Al at 1.85 Å, 1 Ca at 2.28 Å and 2 Na at 2.30 and 2.48 Å", "F2": "1 Al at 1.85 Å, 1 Mn at 2.16 Å and 2 Na at 2.34 and 2.40 Å"}, "shortest_distances_of_other_pairs_Å": {"Na–Al": 3.15, "Na–P": 3.19, "Na–Na": 3.47, "Ca–Mn": 3.57, "Al–Al": 3.57, "Ca–Al": 3.6, "Mn–Al": 3.6, "Na–Mn": 3.61, "Na–Ca": 3.66}, "lowest_mixture_of_other_formulas": [{"formula": "NaCaAl(PO4)(OH)F2", "space_group": "P2_1/m", "share_of_atoms": 0.3, "formation_energy_eV_per_atom": -3.017, "structure_is_from": "the Materials Project"}, {"formula": "NaCa2Al2(PO4)2(OH)F4·2H2O", "space_group": "P2_1/m", "share_of_atoms": 0.225, "formation_energy_eV_per_atom": -2.734, "structure_is_from": "the Materials Project"}, {"formula": "Mn2(PO4)F", "space_group": "C2/c", "share_of_atoms": 0.133, "formation_energy_eV_per_atom": -2.569, "structure_is_from": "the Materials Project"}, {"formula": "NaAl(PO4)F", "space_group": "C2/c", "share_of_atoms": 0.133, "formation_energy_eV_per_atom": -3.021, "structure_is_from": "the Materials Project"}, {"formula": "Na3AlF6", "space_group": "P2_1/c", "share_of_atoms": 0.083, "formation_energy_eV_per_atom": -3.415, "structure_is_from": "the Materials Project"}, {"formula": "AlO(OH)", "space_group": "Pnma", "share_of_atoms": 0.067, "formation_energy_eV_per_atom": -2.572, "structure_is_from": "the Materials Project"}, {"formula": "NaMnPO4", "space_group": "Pnma", "share_of_atoms": 0.058, "formation_energy_eV_per_atom": -2.485, "structure_is_from": "the Materials Project"}], "energy_above_that_mixture_meV_per_atom": -5}, "structure": {"cell": {"a": 5.438, "b": 6.825, "c": 7.137, "alpha": 89.68, "beta": 89.41, "gamma": 70.83}, "sites": [["Na", "2i", 0.0309, 0.4553, 0.7392], ["Ca", "1a", 0, 0, 0], ["Mn", "1b", 0, 0, 0.5], ["Al", "1e", 0.5, 0.5, 0], ["Al", "1h", 0.5, 0.5, 0.5], ["H", "2i", 0.4583, 0.7356, 0.2499], ["P", "2i", 0.4632, 0.1318, 0.2592], ["O", "2i", 0.2519, 0.0145, 0.7282], ["O", "2i", 0.2696, 0.0094, 0.2602], ["O", "2i", 0.3927, 0.2826, 0.4249], ["O", "2i", 0.4328, 0.2566, 0.0753], ["O", "2i", 0.4804, 0.416, 0.7511], ["F", "2i", 0.1477, 0.646, 0.9988], ["F", "2i", 0.1545, 0.6649, 0.5107]], "relaxed_in": "r²SCAN+U (U = 1.7 eV on Mn)", "before_relaxation": {"source": "a calculated one from the Materials Project", "space_group": "P-1", "cell": {"a": 5.426, "b": 6.803, "c": 7.121, "alpha": 89.7, "beta": 89.42, "gamma": 70.77}, "sites": [["Na", "2i", 0.0317, 0.4546, 0.7386], ["Ca", "1a", 0, 0, 0], ["Mn", "1b", 0, 0, 0.5], ["Al", "1e", 0.5, 0.5, 0], ["Al", "1h", 0.5, 0.5, 0.5], ["H", "2i", 0.4563, 0.7378, 0.25], ["P", "2i", 0.465, 0.1305, 0.2597], ["O", "2i", 0.2502, 0.0167, 0.7264], ["O", "2i", 0.2712, 0.0083, 0.2607], ["O", "2i", 0.3937, 0.2823, 0.4245], ["O", "2i", 0.4377, 0.2541, 0.0754], ["O", "2i", 0.4823, 0.415, 0.7511], ["F", "2i", 0.1456, 0.644, 0.9982], ["F", "2i", 0.1529, 0.6646, 0.5118]]}}, "notes_on_the_results": {"notes": ["Through its 5 O and 4 F, Na shares faces with 1 Na and 1 Al, edges with 1 Na, 1 Ca, 1 Mn, 3 Al and 1 P, and corners with 1 Ca, 1 Mn and 2 P. Through its 4 O and 2 F, Ca shares edges with 2 Na and 2 Mn, and corners with 2 Na, 2 Al and 4 P. Through its 4 O and 2 F, Mn shares edges with 2 Na and 2 Ca, and corners with 2 Na, 2 Al and 4 P. Through its 4 O and 2 F, Al1 shares edges with 4 Na, and corners with 2 Ca, 2 Al (Al–O–Al 142°) and 2 P. Through its 4 O and 2 F, Al2 shares faces with 2 Na, edges with 2 Na, and corners with 2 Mn, 2 Al (Al–O–Al 142°) and 2 P. Through its 4 O, P shares an edge with 1 Na, and corners with 2 Na, 2 Ca, 2 Mn and 2 Al.", "The formation energy is relative to bcc Na, fcc Ca, Mn's fitted energy, fcc Al, H₂ molecules, black P (measured enthalpies usually start from red P or else from white P, which lies higher), O₂'s fitted energy and F₂'s fitted energy.", "Occupations of the d shells' natural orbitals, out of 1 for each spin, with U = 1.7 eV on Mn: Mn, majority 1.00 × 3, 0.99 × 2 and minority 0.08, 0.06, 0.03, 0.02 × 2."]}, "run_times": {"relaxation_and_ground_state": ["The learned potential PET-OMat, first guess at the structure, which DFT may not use (24 atoms): 11 s on 4 vCPUs (Intel Xeon).", "r²SCAN+U single point, 14 runs (spin-polarised): from 6 s (24 atoms, 48 k-points, light settings) to 65 s (48 atoms, 90 k-points) on 16 vCPUs, summing to 4.2 min.", "r²SCAN+U relaxation (24 atoms, 48 k-points, spin-polarised, 7 steps): 17 s on 16 vCPUs (AMD EPYC).", "r²SCAN+U single point with band energies, 2 runs (48 atoms, 90 k-points, spin-polarised): 74 s (bands at 14 k-points) and 3.4 min (bands at 93 k-points) on 16 vCPUs (Intel Xeon).", "Together these used 2.5 vCPU-hours."]}}